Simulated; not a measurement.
{"formula": "MgGeO3", "space_group": "Cmcm", "property": "Seebeck coefficient against doping and temperature", "of": {"carriers": "electrons"}, "method": {"name": "Boltzmann equation at a constant relaxation time, on r²SCAN's bands with spin–orbit coupling", "program": "The DFT code and BoltzTraP2 26.3.1"}, "notes": ["BoltzTraP2 interpolated the bands from 404 k-points that symmetry leaves distinct, and misses further points near the edges by about 1 meV.", "Each mass is that of one parabolic band with as many electrons and the same conductivity or Seebeck coefficient.", "The values without an axis are for grains of all orientations side by side.", "While one sign of carrier conducts, the coefficient depends on how the relaxation time changes with energy, and not on its length. The second set of values has scattering in proportion to the density of states, which in doped crystals missed measurements by more, nearly always falling short, and sometimes had the wrong sign.", "The highest power factor is sought among the dopings of 10¹⁷ to 10²¹ per cm³ that give the coefficient the carriers' own sign, and leave the Fermi level within 0.5 eV of the gap.", "Doping only moves the Fermi level in the static crystal's bands, which is crude at 10²¹ per cm³. Phonon drag and polarons are left out, and whether the crystal can be so doped or so heated isn't calculated.", "The remaining notes are on the crystal's structure and ground state.", "The gap in r²SCAN is typically 20 to 30% too narrow, by our tests."], "caution": "Some of these results are doubtful; see the notes after them.", "structure": {"cell": {"a": 2.809, "b": 9.342, "c": 6.931}, "sites": [["Mg", "4c", 0, 0.26, 0.25], ["Ge", "4a", 0, 0, 0], ["O", "4c", 0, 0.9169, 0.25], ["O", "8f", 0, 0.3691, 0.5599]], "relaxed_in": "r²SCAN", "starting_structure": "a calculated one from the Materials Project"}, "values": {"net_doping_per_cm3": [1e+18, 1e+19, 1e+20, 1e+21], "seebeck_coefficient_microvolt_per_K": {"300 K": [-346, -162, -46, null], "600 K": [-436, -244, -87, null], "900 K": [-490, -295, -123, null]}, "seebeck_coefficient_with_scattering_by_density_of_states_microvolt_per_K": {"300 K": [-297, -123, -26, null], "600 K": [-387, -197, -54, null], "900 K": [-439, -245, -82, null]}, "seebeck_coefficient_by_axis_microvolt_per_K": {"a": {"300 K": [-347, -163, -46, null], "600 K": [-437, -245, -89, null], "900 K": [-492, -297, -125, null]}, "b": {"300 K": [-346, -162, -45, null], "600 K": [-435, -242, -86, null], "900 K": [-488, -293, -121, null]}, "c": {"300 K": [-346, -162, -46, null], "600 K": [-436, -244, -88, null], "900 K": [-490, -295, -123, null]}}, "conductivity_over_relaxation_time_1e18_per_ohm_m_s": {"300 K": [0.088, 0.87, 8.0, null], "600 K": [0.085, 0.84, 7.9, null], "900 K": [0.082, 0.81, 7.7, null]}, "conductivity_over_relaxation_time_by_axis_1e18_per_ohm_m_s": {"a": {"300 K": [0.1, 1.0, 9.7, null], "600 K": [0.1, 1.0, 9.6, null], "900 K": [0.099, 0.98, 9.4, null]}, "b": {"300 K": [0.077, 0.76, 6.9, null], "600 K": [0.074, 0.73, 6.8, null], "900 K": [0.071, 0.71, 6.6, null]}, "c": {"300 K": [0.081, 0.8, 7.4, null], "600 K": [0.078, 0.78, 7.3, null], "900 K": [0.076, 0.75, 7.1, null]}}, "fermi_level_above_the_conduction_band_bottom_eV": {"300 K": [-0.04, 0.04, 0.23, null], "600 K": [-0.13, 0.0, 0.22, null], "900 K": [-0.25, -0.06, 0.21, null]}, "conductivity_mass_in_electron_masses": {"300 K": [0.32, 0.32, 0.35, null], "600 K": [0.33, 0.34, 0.36, null], "900 K": [0.34, 0.35, 0.37, null]}, "seebeck_mass_in_electron_masses": {"300 K": [0.32, 0.32, 0.33, null], "600 K": [0.32, 0.32, 0.33, null], "900 K": [0.33, 0.33, 0.33, null]}, "highest_power_factor_over_relaxation_time_1e10_W_per_m_K2_s": {"300 K": 2.3, "600 K": 6.5, "900 K": 12}, "doping_at_that_power_factor_per_cm3": {"300 K": 2e+19, "600 K": 5e+19, "900 K": 8e+19}, "seebeck_coefficient_at_that_power_factor_microvolt_per_K": {"300 K": -131, "600 K": -131, "900 K": -135}, "gap_of_these_bands_eV": 3.68}, "ground_state": {"method": "r²SCAN", "program": "dft", "energy_above_hull_meV_per_atom": 140, "magnetic_order": "none"}, "notes_on_the_results": {"notes": ["The bands have a gap of 3.68 eV, against a gap of 3.68 eV without spin–orbit coupling.", "Within 0.3 eV of their bottom, the conduction bands have minima at Γ (one valley).", "A null Seebeck coefficient at one doping is where the Fermi level would lie over 0.5 eV beyond the gap, which wasn't calculated.", "The remaining notes are on the crystal's structure and ground state.", "The crystal lies 140 meV per atom above another structure of this formula, a measured one (COD 9000963) in space group C2/c."], "on_the_method": {"known_error": "In our only tests with gaps over 1 eV in r²SCAN, on three oxides and TiCoSb, whose gaps reach 2.2 eV, it fell short of all 14 measured coefficients, typically by a third."}}, "run_times": {"this_property": ["r²SCAN+SOC single point with band energies, 3 runs (10 atoms, 120 k-points): from 11 s (bands at 118 k-points) to 18 s (bands at 222 k-points) on 16 vCPUs (AMD EPYC), summing to 41 s.", "BoltzTraP2, band interpolation and Boltzmann transport (10 atoms, 8 bands, 404 irreducible k-points): 8 s on 4 vCPUs (AMD EPYC).", "BoltzTraP2, band interpolation and search for valleys (10 atoms, 8 bands, 404 irreducible k-points): 4 s on 4 vCPUs (AMD EPYC).", "Together these used 12 vCPU-minutes."]}}